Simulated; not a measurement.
{"formula": "Mg14InBi", "space_group": "P-6m2", "property": "plasma frequency and Fermi velocity", "method": {"name": "r²SCAN", "program": "The DFT code and BoltzTraP2 26.3.1", "known_error": "In our tests on 28 metals, its plasma frequencies missed the measured ones by 13% in the median and were mostly too high, most of all in the magnets Fe and FeSn, at 1.7 and 2.6 times the measured."}, "notes": ["BoltzTraP2 interpolated the bands from 850 irreducible k-points. The sums over the Fermi surface are at 300 K, without spin–orbit coupling. The plasma frequency is Drude's, unscreened. All electrons are taken to have one mean free path λ, which isn't calculated. Correlations that make electrons heavier are left out."], "caution": "The crystal's structure or ground state is in some doubt; see the notes after the results.", "structure": {"cell": {"a": 6.378, "c": 10.414}, "sites": [["Mg", "2g", 0, 0, 0.2506], ["Mg", "3j", 0.8342, 0.1658, 0], ["Mg", "3k", 0.8338, 0.1662, 0.5], ["Mg", "6n", 0.5027, 0.4973, 0.2458], ["In", "1c", "1/3", "2/3", 0], ["Bi", "1d", "1/3", "2/3", 0.5]], "relaxed_in": "r²SCAN", "starting_structure": "a calculated one, made by putting other elements into a structure from the Materials Project or the Crystallography Open Database and relaxing it with the learned potential PET-OMat"}, "values": {"plasma_frequency_eV": 4.69, "rms_fermi_velocity_1e5_m_per_s": 7.58, "resistivity_times_mean_free_path_1e-16_ohm_m2": 17.9, "lowest_plasma_frequency_eV": 4.51, "highest_plasma_frequency_eV": 5.02, "resistivity_times_mean_free_path_along_best_axis_1e-16_ohm_m2": 16.2, "resistivity_times_mean_free_path_along_worst_axis_1e-16_ohm_m2": 18.9}, "ground_state": {"method": "r²SCAN", "program": "dft", "energy_above_hull_meV_per_atom": 39, "magnetic_order": "none"}, "notes_on_the_results": {"notes": ["The plasma frequency is 4.51 eV in the ab plane and 5.02 along c, with a root mean square of 4.69. On their own k-mesh, these sums have 0.34 states per eV and atom at the Fermi level.", "The resistivity times λ is 18.9 × 10⁻¹⁶ Ω m² in the ab plane and 16.2 along c, with a harmonic mean of 17.9.", "The remaining notes are on the crystal's structure and ground state.", "Another structure of this formula, one from Alexandria in space group P4/mmm, lies 7 meV per atom below the crystal."]}, "run_times": {"this_property": ["r²SCAN single point with band energies, 9 runs (16 atoms, 144 k-points): from 12 s (bands at 64 k-points) to 86 s (bands at 850 k-points) on 16 vCPUs, summing to 6.0 min.", "BoltzTraP2, band interpolation and Boltzmann transport, 5 runs (16 atoms): from 4 s (8 bands, 30 irreducible k-points) to 17 s (10 bands, 850 irreducible k-points) on 4 vCPUs (AMD EPYC), summing to 43 s.", "Together these used 98 vCPU-minutes."]}}